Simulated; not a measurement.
{"formula": "Cd5Se4S", "space_group": "P3m1", "property": "lattice thermal conductivity", "of": {"temperature_K": 300}, "method": {"name": "the phonons' Boltzmann equation with three-phonon, four-phonon and isotope scattering, and wave-like tunnelling between branches, on forces from r²SCAN+rVV10", "program": "The DFT code, phono3py 4.13 and FourPhonon 1.3, with our own scripts for the force constants", "known_error": "In our test of r²SCAN near 300 K on 44 crystals that are bonded in three dimensions, it lay typically 13% above single crystals' measured values and 50% above polycrystals', and one in ten was off by a factor of 2."}, "notes": ["Se and S are ordered here on sites with like surroundings, over which a real sample may mix them at random. The conductivity is the ordered model's. Scattering by disorder is left out, so the disordered alloy's may be several times lower, above all where it mixes unlike masses.", "The conductivity is a mean over directions, for the perfect lattice as it is at 0 K, whether or not that survives to this temperature.", "The force constants were fitted to the forces in 70 randomly displaced supercells, with Born charges found by perturbation theory with r²SCAN.", "The strongest bonds set the cubic forces' share, which says little of a loosely held atom.", "The carriers' medians are weighted by the heat that each mode carries, and that of the free path needn't be the product of the other two. These medians follow whichever modes still carry the heat, so more scattering can raise them.", "Branches are counted from the lowest at each wavevector.", "The phonons' mesh has 363 wavevectors, and a listed mode's share of the heat is that of all its equivalent wavevectors together. The modes nearest Γ also stand for the longer waves that the mesh misses, so their shares, and those of the lowest frequencies, depend on the mesh. The four-phonon rates are sampled at random, so the lifetime and share of a mode that is scattered mostly that way can be far off.", "Tunnelling between branches is in the conductivity, and is left out of the shares of the heat and of the medians.", "This cell is nearly made up of copies of a smaller one, whose branches it folds together, so tunnelling's share isn't settled. In our test, on structures that a learned potential relaxed and with its forces, practically pure MgO, Si and AlN in cells of 16 to 64 atoms got 11 to 25% less conductivity than in their own cells, and up to 22% of it counted as tunnelling, against under 1%.", "An element's sites are numbered in the order in which the structure lists them.", "Wavevectors q are in the reciprocal axes of the conventional cell."], "caution": "Some of these results are doubtful; see the notes after them.", "structure": {"cell": {"a": 4.281, "c": 34.916}, "sites": [["Cd", "1a", 0, 0, 0], ["Cd", "1a", 0, 0, 0.1952], ["Cd", "1a", 0, 0, 0.3902], ["Cd", "1a", 0, 0, 0.5934], ["Cd", "1a", 0, 0, 0.7966], ["Cd", "1b", "1/3", "2/3", 0.0934], ["Cd", "1b", "1/3", "2/3", 0.2885], ["Cd", "1b", "1/3", "2/3", 0.4918], ["Cd", "1b", "1/3", "2/3", 0.695], ["Cd", "1b", "1/3", "2/3", 0.8983], ["Se", "1a", 0, 0, 0.1193], ["Se", "1a", 0, 0, 0.3145], ["Se", "1a", 0, 0, 0.5177], ["Se", "1a", 0, 0, 0.7209], ["Se", "1a", 0, 0, 0.9241], ["Se", "1b", "1/3", "2/3", 0.4161], ["Se", "1b", "1/3", "2/3", 0.6193], ["Se", "1b", "1/3", "2/3", 0.8225], ["S", "1b", "1/3", "2/3", 0.0207], ["S", "1b", "1/3", "2/3", 0.2159]], "relaxed_in": "r²SCAN+rVV10", "starting_structure": "a calculated one from the Alexandria database"}, "values": {"conductivity_W_per_m_K": 4.3, "conductivity_by_axis_W_per_m_K": {"a": 4.6, "b": 4.6, "c": 3.7}, "isotopically_pure_conductivity_W_per_m_K": 4.4, "conductivity_in_100_nm_grains_W_per_m_K": 2.4, "conductivity_by_axis_within_one_100_nm_grain_W_per_m_K": {"a": 2.8, "b": 2.8, "c": 1.8}, "frequency_below_which_heat_is_carried_in_100_nm_grains_cm-1": {"50%": 37, "90%": 106}, "percent_of_heat_by_the_lowest_three_branches_in_100_nm_grains": 18, "lattice_thermal_diffusivity_mm2_per_s": 3.0, "isochoric_heat_capacity_MJ_per_m3_K": 1.43, "heat_carriers": {"median_free_path_nm": 84, "median_speed_km_per_s": 1.5, "median_lifetime_ps": 46, "percent_of_heat_capacity_that_carries_half_the_heat": 1.3}, "frequency_below_which_heat_is_carried_cm-1": {"50%": 30, "90%": 73}, "percent_of_heat_by_frequency_cm-1": {"0 to 20": 23, "20 to 40": 49, "40 to 60": 14, "60 to 80": 4, "80 to 100": 2, "100 to 120": 6, "over 120": 1}, "percent_of_heat_by_branch": {"1": 9, "2": 10, "3": 7, "4": 8, "5": 9, "6": 4, "7 to 60": 54}, "modes_that_carry_the_most_heat": [{"branch": 9, "at": "q = (1/11, 0, 0)", "equivalent_wavevectors": 6, "frequency_cm-1": 30, "speed_km_per_s": 3.4, "lifetime_ps": 74, "percent_of_heat": 6.2}, {"branch": 5, "at": "q = (0, 0, 1/3)", "equivalent_wavevectors": 2, "frequency_cm-1": 13, "speed_km_per_s": 4.0, "lifetime_ps": 460, "percent_of_heat": 4.9}, {"branch": 10, "at": "q = (0, 0, 1/3)", "equivalent_wavevectors": 2, "frequency_cm-1": 25, "speed_km_per_s": 3.9, "lifetime_ps": 190, "percent_of_heat": 3.1}, {"branch": 2, "at": "q = (1/11, 0, 0)", "equivalent_wavevectors": 6, "frequency_cm-1": 13, "speed_km_per_s": 1.5, "lifetime_ps": 170, "percent_of_heat": 2.6}, {"branch": 13, "at": "q = (0, 1/11, 1/3)", "equivalent_wavevectors": 6, "frequency_cm-1": 32, "speed_km_per_s": 3.5, "lifetime_ps": 32, "percent_of_heat": 2.3}, {"branch": 1, "at": "q = (1/11, 0, 0)", "equivalent_wavevectors": 6, "frequency_cm-1": 12, "speed_km_per_s": 1.4, "lifetime_ps": 170, "percent_of_heat": 2.2}, {"branch": 12, "at": "q = (1/11, 0, 1/3)", "equivalent_wavevectors": 6, "frequency_cm-1": 32, "speed_km_per_s": 3.4, "lifetime_ps": 26, "percent_of_heat": 1.8}, {"branch": 2, "at": "q = (0, 1/11, 1/3)", "equivalent_wavevectors": 6, "frequency_cm-1": 13, "speed_km_per_s": 1.3, "lifetime_ps": 140, "percent_of_heat": 1.6}], "heat_capacity_weighted_anharmonic_linewidth_percent_of_frequency": 2.4, "cubic_forces_at_classical_thermal_displacements_percent_of_harmonic": 25, "four_phonon_percent_of_heat_carrying_phonons_scattering": 42, "tunnelling_percent_of_conductivity": null}, "ground_state": {"method": "r²SCAN+rVV10", "program": "dft", "energy_above_hull_meV_per_atom": 5, "magnetic_order": "none"}, "notes_on_the_results": {"notes": ["The conductivity would be 128% higher without four-phonon scattering, and 1% lower in the relaxation-time approximation. The rise without four-phonon scattering is more than those collisions' share suggests, partly since it rests on modes with little other scattering, which are sampled coarsely.", "Our own correction for the longest sound waves, which phono3py's mesh samples poorly, gives 7% of the conductivity.", "The grains' walls are taken to scatter every phonon. The conductivity in grains includes 0.16 W/(m K) of tunnelling, which was calculated again with the walls' scattering added to the modes' widths. The values by axis within one grain include tunnelling.", "Tunnelling isn't calculated again for the mean values without four-phonon scattering and with one isotope of each element, but is held at 0.16 W/(m K).", "By the fitted force constants, the lowest optical mode at Γ is 14 cm⁻¹, moving the atoms mostly perpendicular to c, with 62% of its kinetic energy on Cd (12% on Cd9 and 11% on Cd7) and 34% on Se; and the lowest mode of the waves that double the cell, at A, is 7 cm⁻¹, moving the atoms mostly perpendicular to c, with 61% of its kinetic energy on Cd (12% on Cd3 and 12% on Cd8) and 37% on Se. Under 40 cm⁻¹ the fit can be off by tens of cm⁻¹, and can hide a weak instability. A mode can be low because its atoms are heavy, so these shares needn't show which atom is held most loosely.", "In its harmonic spectrum, by frozen waves, a mode at Γ or on the zone's boundary is too soft, beside the calculation's noise, to be sure of its frequency or that it's real.", "The remaining notes are on the crystal's structure and ground state.", "At its size, the gap in r²SCAN+rVV10 is typically 20 to 40% too narrow, by our tests, and can be under half the real one."]}, "run_times": {"this_property": ["Drawing of randomly displaced supercells: 2 s on 4 vCPUs (AMD EPYC).", "r²SCAN+rVV10 single point, 74 runs: from 29 s (80 atoms, 4 k-points) to 90 s (100 atoms, 12 k-points) on 16 vCPUs, summing to 64 min.", "r²SCAN DFPT permittivity and Born charges with their ground state (20 atoms, 64 k-points, 200-point k-mesh for the density and further k-points of its own for the field's response): 5.2 min on 16 vCPUs (Intel Xeon).", "phono3py and FourPhonon, phonon Boltzmann transport with three-phonon scattering and randomly sampled four-phonon processes, after a fit of force constants to given forces (20 atoms, 363 three-phonon q-points): 8.6 min on 16 vCPUs (AMD EPYC).", "Together these used 21 vCPU-hours."]}}